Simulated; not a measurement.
{"formula": "BeSe", "space_group": "F-43m", "property": "the band gap in LAK, TASK, mTASK or HLE17, semilocal stand-ins for a hybrid", "method": {"name": "a meta-GGA made for gaps, starting from the crystal as relaxed in r²SCAN", "program": "VASP 6.6.1", "settings": {"functional": "LAK"}, "run_in": "LAK", "in_general": "Each meta-GGA is self-consistent on the ground state's structure and magnetic order, without spin–orbit coupling. In our tests against measured gaps, mean errors for s–p semiconductors and wide-gap insulators were: TASK +0.1 and −0.5 eV, mTASK +0.4 and +0.5, LAK −0.2 and −2.4, HLE17 −0.3 and −1.7, and r²SCAN −0.6 and −2.5. All were low for oxides with empty d shells, and TASK averaged −0.7 in oxides and fluorides. VASP gives the levels, and our own scripts find the band edges. Any check in GPAW calls Libxc through a wrapper of our own for LAK and HLE17, and makes some of its PAW files afresh."}, "structure": {"cell": {"a": 5.163}, "sites": [["Be", "4a", 0, 0, 0], ["Se", "4c", 0.25, 0.25, 0.25]], "relaxed_in": "r²SCAN", "starting_structure": "a calculated one from the Materials Project"}, "values": {"band_gap_in_LAK_in_eV": 3.52, "excess_of_the_least_direct_gap_over_the_band_gap_in_LAK_in_eV": 2.11}, "notes_on_the_results": {"notes": ["Band gap in LAK, by VASP, on the structure that r²SCAN gave: 3.52 eV, indirect, from Γ to X. The least direct gap is 5.63 eV, at Γ.", "Band gap in r²SCAN itself, by our DFT code in the ground state: 3.13 eV, indirect, from Γ to X."]}, "run_times": {"this_calculation": ["VASP, LAK ground state and band-edge search (2 atoms, 7×7×7 k-mesh): 21 s on 16 vCPUs (AMD EPYC)."]}}